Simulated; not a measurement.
{"formula": "Sn3TeS2", "space_group": "Immm", "property": "band gap", "method": {"name": "HSE06, without phonons or spin–orbit coupling, but for the values that name the coupling", "program": "our DFT code", "known_error": "In our tests HSE06 closed several narrow gaps, of up to 0.3 eV, and an optical one of 0.75 eV. A zero can also be false where the real crystal has a lower symmetry."}, "notes": ["The calculation keeps the crystal's symmetry, so it could miss a gap that needs orbitals or charges to order, or atoms to pair.", "The change that spin–orbit coupling makes to the gap is from HSE06 made self-consistent with it.", "A gap that the coupling opens usually lies between inverted bands.", "The remaining notes are on the crystal's structure and ground state.", "The ground state's two gaps alone don't show whether spin–orbit coupling has inverted the bands."], "caution": "The crystal's structure or ground state is in some doubt; see the notes after the results.", "values": {"band_gap_eV": 0.0, "band_gap_with_spin_orbit_eV": 0.1}, "structure": {"cell": {"a": 4.209, "b": 6.024, "c": 12.608}, "sites": [["Sn", "2a", 0, 0, 0], ["Sn", "4i", 0, 0, 0.317], ["Te", "2d", 0.5, 0, 0.5], ["S", "4j", 0.5, 0, 0.1614]], "relaxed_in": "r²SCAN+rVV10", "starting_structure": "a calculated one from the Alexandria database"}, "ground_state": {"method": "r²SCAN+rVV10", "program": "our DFT code", "energy_above_hull_meV_per_atom": 107, "band_gap_eV": 0.0, "band_gap_with_spin_orbit_eV": 0.06, "magnetic_order": "none"}, "repeats": [{"of": "relaxation and ground state", "report": ["VASP relaxed Sn₃TeS₂ again in r²SCAN+rVV10, from our DFT code's structure but with its own starting spins, with VASP's own PAW files and energies of the elements. Our DFT code's values are in brackets.", "It has space group Immm, with a = 4.213 Å (4.209 Å), b = 6.041 Å (6.024 Å), c = 12.625 Å (12.608 Å), and no atom shifted by more than 0.006 Å within the cell.", "Formation energy: −0.343 eV per atom (−0.336).", "Volume: 26.78 Å³ per atom (26.64).", "Gap in HSE06: 0.00 eV (0.00).", "Gap in r²SCAN+rVV10: 0.00 eV (0.00)."], "run_times": {"this_calculation": ["The learned potential PET-OMat, finite-difference Hessian to precondition DFT's relaxation, 2 runs (6 atoms): 9 to 10 s each on 4 vCPUs (AMD EPYC).", "Our DFT code, HSE06 single point with band energies (6 atoms, 16 k-points, bands at 3 k-points): 9 s on 16 vCPUs (AMD EPYC)."]}}], "notes_on_the_results": {"notes": ["The bands touch, cross or nearly do, so any gap is under 0.05 eV.", "The band edges aren't followed once the gap has closed, so how far the bands overlap or have crossed is unknown.", "The remaining notes are on the crystal's structure and ground state.", "The ground state's bands, in r²SCAN+rVV10, touch or overlap only slightly, and that functional can close a real gap."]}, "run_times": {"this_property": ["Our DFT code, HSE06 single point with band energies (6 atoms, 135 k-points, bands at 14 k-points): 18 s on 16 vCPUs (AMD EPYC).", "Our DFT code, HSE06+SOC single point with band energies, 6 runs (6 atoms, 135 k-points): from 2.0 min (bands at 5 k-points) to 2.9 min (bands at 15 k-points) on 16 vCPUs (AMD EPYC), summing to 15 min.", "Together these used 4.1 vCPU-hours."]}}